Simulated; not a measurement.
{"formula": "SrYAuTe3", "space_group": "P2_1/m", "property": "band gap", "method": {"name": "HSE06, without phonons or spin–orbit coupling, but for the values that name the coupling", "program": "dft"}, "notes": ["HSE06's band edges were sought on its k-mesh, at points where the ground state's bands lie at or near their edges, and where its own levels pointed to a narrower gap. So a place that symmetry doesn't fix is usually taken from those bands, and is only rough.", "The change that spin–orbit coupling makes to the gap is from HSE06 made self-consistent with it.", "In our tests on 16 gaps under 4 eV, HSE06 with the coupling was 0.2 eV narrower than measured on average, and it can be 1 eV narrower in an ionic crystal.", "Coordinates of k are in the reciprocal axes of the conventional cell."], "values": {"band_gap_eV": 0.91, "gap_type": "indirect", "valence_top_at": "Γ", "conduction_bottom_at": "zone-boundary point k = (0, 0, 0.5)", "least_direct_gap_eV": 1.06, "least_direct_gap_at": "near k = (0, 0, 0.32)", "band_gap_with_spin_orbit_eV": 0.78, "least_direct_gap_with_spin_orbit_eV": 0.98}, "structure": {"cell": {"a": 8.578, "b": 4.353, "c": 10.217, "beta": 104.07}, "sites": [["Sr", "2e", 0.2099, 0.25, 0.2756], ["Y", "2e", 0.6832, 0.25, 0.1679], ["Au", "2e", 0.0859, 0.25, 0.5896], ["Te", "2e", 0.076, 0.25, 0.8595], ["Te", "2e", 0.5748, 0.25, 0.8529], ["Te", "2e", 0.7264, 0.25, 0.4704]], "relaxed_in": "r²SCAN+rVV10", "starting_structure": "a calculated one from the Alexandria database"}, "ground_state": {"method": "r²SCAN+rVV10", "program": "dft", "energy_above_hull_meV_per_atom": 13, "band_gap_eV": 0.56, "band_gap_with_spin_orbit_eV": 0.46, "magnetic_order": "none"}, "notes_on_the_results": {"on_the_method": {"known_error": "In our tests on 27 semiconductors to which it gave under 1 eV, HSE06 missed the measured gap by 0.2 eV on average."}}, "run_times": {"this_property": ["HSE06 single point with band energies, 2 runs (12 atoms): 22 s (12 k-points, bands at 2 k-points) and 52 s (50 k-points, bands at 4 k-points) on 16 vCPUs (AMD EPYC).", "HSE06+SOC single point with band energies (12 atoms, 12 k-points, bands at 2 k-points): 1.8 min on 32 vCPUs (AMD EPYC).", "Together these used 76 vCPU-minutes."]}}